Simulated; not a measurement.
{"formula": "MnRu2As", "space_group": "Fm-3m", "property": "magnetic ground state among collinear orders", "method": {"name": "r²SCAN", "program": "dft", "known_error": "On metals of V to Ni other than oxides and halides in our tests, it told rightly whether a magnet has a net moment or is an antiferromagnet in 82 of 96, made strong magnets' net moments 14% too large on average, and gave moments to 13 of 22 that have no magnetic order. Its competing phases and elements may have used any of our builds. Put on one zero, their energies agreed within 0.13 meV per atom in nine of ten, but about one magnetic run in fifty ended in another state."}, "notes": ["The moments are spins alone, and a site's is that within a sphere whose radius is about 0.4 of its atom's shortest bond.", "Plain r²SCAN's moments in the antiferromagnetic metals that we tested were about right where the measured ones are large, but 1 to 2 μB too high where those are about 2 μB or less. Plain r²SCAN also gives moments, small or large, to many metals that have no magnetic order."], "caution": "Some of these results are doubtful; see the notes after them.", "structure": {"cell": {"a": 6.004}, "sites": [["Mn", "4a", 0, 0, 0], ["Ru", "8c", 0.25, 0.25, 0.25], ["As", "4b", 0.5, 0.5, 0.5]], "relaxed_in": "r²SCAN", "starting_structure": "a calculated one from the Alexandria database"}, "values": {"magnetic_order": "antiferromagnetic", "kind_of_order_is_decided_in_this_method": false, "net_moment_μB_per_formula_unit": 0.0, "site_moments_μB": {"Mn": [3.64, -3.64], "Ru": [0.17, -0.17]}, "list_of_orders": [{"order": "parallel spins", "energy_meV_per_magnetic_atom": 0}, {"order": "the ground state's order (spins opposed in half of the Mn–Mn pairs at 4.24 Å and all at 6.00 Å)", "energy_meV_per_magnetic_atom": 8.2}, {"order": "spins opposed in 1/3 of the Mn–Mn pairs at 4.24 Å and 1/3 at 6.00 Å", "energy_meV_per_magnetic_atom": 50}, {"order": "spins opposed in 2/3 of the Mn–Mn pairs at 4.24 Å and 1/3 at 6.00 Å", "energy_meV_per_magnetic_atom": 88}]}, "ground_state": {"method": "r²SCAN", "program": "dft", "energy_above_hull_meV_per_atom": 74}, "notes_on_the_results": {"notes": ["By their coarse meshes of k-points, the list's energies can be several meV off.", "The magnetic order is undecided, since the lowest states are too close to rank with confidence. One of them has a net moment of 4.0 μB per formula unit, and the values are for another. Spins are opposed in half of the Mn–Mn pairs at 4.25 Å and in all at 6.00 Å. The spins form alternating (111) layers, 3.5 Å apart.", "This is the lowest state found from five collinear starts. The list's distances and energies, per Mn, are from rougher runs with fewer k-points, on the structure relaxed from parallel spins. With the two compared states relaxed and with the full k-points, this state lies 3.4 meV per Mn below parallel spins. The list leaves out further states, from +107 up.", "In its magnetic order, a distortion strains the crystal by up to 0.6% and shifts atoms by up to 0.03 Å, which is averaged out in the structure that is given."]}}